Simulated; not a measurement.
{"formula": "GdPdBi", "space_group": "F-43m", "property": "altermagnetism and spin splitting", "method": {"name": "r²SCAN+rVV10", "program": "dft", "known_error": "Its classing of a given order agreed with a second analysis for all 137 antiferromagnets in our tests, so it is as sure as the calculated order and structure."}, "notes": ["In the calculated order, spins are opposed in half of the Gd–Gd pairs at 4.73 Å and in all at 6.69 Å. The real crystal's pattern can be another.", "The values leave out spin–orbit coupling.", "The remaining notes are on the crystal's structure and ground state.", "The ground state's two gaps alone don't show whether spin–orbit coupling has inverted the bands.", "Without spin–orbit coupling, the gap in r²SCAN+rVV10 of a compound of Pb, Bi or Po can be far wider than the real one, as it is in PbTe and Bi₂Te₃.", "With spin–orbit coupling a gap in r²SCAN+rVV10 is usually too narrow, unless the bands are inverted, so it needn't be nearer the real one than the gap without.", "r²SCAN+rVV10 can choose the wrong magnetic order, or give one to a crystal that really has none."], "values": {"is_altermagnet": false, "largest_spin_moment_within_a_sphere_μB": 7.07}, "structure": {"cell": {"a": 6.694}, "sites": [["Gd", "4a", 0, 0, 0], ["Pd", "4c", 0.25, 0.25, 0.25], ["Bi", "4b", 0.5, 0.5, 0.5]], "relaxed_in": "r²SCAN+rVV10", "starting_structure": "a calculated one from the Materials Project"}, "ground_state": {"method": "r²SCAN+rVV10", "program": "dft", "energy_above_hull_meV_per_atom": 0, "magnetic_order": "antiferromagnetic"}, "notes_on_the_results": {"notes": ["It isn't an altermagnet, since a translation takes one spin's atoms to the other's, which makes the two spins' bands the same at every k-point. None of the orders that were searched is one."]}}